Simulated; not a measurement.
{"formula": "BaCu2Se2", "space_group": "Pnma", "property": "point defect", "of": {"defect": "Cu vacancy", "site": ["Cu", "4c", 0.0555, 0.25, 0.8885]}, "method": {"name": "r²SCAN supercell at one k-point, searched from several starting structures in PBEsol, corrected for its size, and set against HSE06's band edges", "program": "VASP 6.6.1, with our DFT code for the band edges and the permittivity, and pydefect 0.10.1 for the correction"}, "notes": ["Charges from +1 to −1 were calculated, in a supercell of 60 atoms whose images lie 9.6 Å apart. There, at one mean-value k-point, away from Γ, VASP relaxed nine defect structures with PBEsol, and then, with r²SCAN, the best at each charge that the defect held. A relaxation stops, often at its first step in the second functional, once it is predicted to gain under 4 meV more in the first or 8 meV in the second, and that gain is counted. One that runs out of steps may have up to 50 meV left. The size correction (after Kumagai and Oba) uses a static permittivity of 15.8 to 17.5 by axis. Of two sites it is on the one that is lowest at a charge of −1, by 0.01 eV in PBEsol. Its other charges were started only there, and on another site its levels may differ.", "The remaining notes are on the crystal's structure and ground state.", "r²SCAN puts Cu's and Ag's filled d levels too high, so such a compound's gap is typically 0.6 to 1.1 eV too narrow, and can close."], "structure": {"cell": {"a": 9.576, "b": 4.198, "c": 10.783}, "sites": [["Ba", "4c", 0.2414, 0.25, 0.1772], ["Cu", "4c", 0.0555, 0.25, 0.8885], ["Cu", "4c", 0.0783, 0.25, 0.4572], ["Se", "4c", 0.341, 0.25, 0.4608], ["Se", "4c", 0.4788, 0.25, 0.8309]], "relaxed_in": "r²SCAN", "starting_structure": "a measured one from the Crystallography Open Database"}, "values": {"host_band_gap_eV": 1.69, "stable_charges": [0, -1], "transition_levels": [{"charges": "0/-1", "above_valence_band_eV": 0.03, "below_conduction_band_eV": 1.66, "kind": "shallow acceptor"}], "formation_energy_with_fermi_level_at_valence_band_top_eV": {"0": 0.41, "-1": 0.43}, "formation_energy_with_fermi_level_in_mid_gap_eV": -0.41, "growth_for_these_energies": {"favours_the_defect": "most", "chemical_potentials_from_elements_at_0_K_eV": {"Cu": 0.0}, "in_equilibrium_with": ["elemental Cu"]}}, "ground_state": {"method": "r²SCAN", "program": "our DFT code", "energy_above_hull_meV_per_atom": 1, "magnetic_order": "none"}, "notes_on_the_results": {"notes": ["Aligned by the mean electrostatic potential, HSE06's valence-band top lies 0.58 eV below r²SCAN's, and its conduction-band bottom 0.12 eV above r²SCAN's, whose gap is 0.98 eV with the supercell's settings. Unless it is said below, a deep level stays put while those edges move, so its depth changes by that edge's shift.", "The level (0/−1) is shallow: no deeper state of its hole was found by a search that began in PBEsol, and a hydrogen-like model with a calculated band mass of 0.51 free-electron masses binds it by roughly 0.025 eV.", "At a charge of −1, its 4 nearest Se (at first 2.45 to 2.62 Å away) move about 0.05 Å outwards.", "With the Fermi level less than 1.25 eV below the conduction-band bottom its energy is below zero, so it would form until it had pushed the Fermi level back.", "The remaining notes are on the crystal's structure and ground state.", "An estimate puts this formula's other structure higher. It rests on a stored DFT result in our DFT code's r²SCAN+D3, shifted by a fit to the scale of our DFT code's r²SCAN. Only the shift depends on a structure that a learned potential relaxed."], "on_the_method": {"known_error": "This sort of defect wasn't checked systematically, but donors' levels deeper than 0.1 eV were 0.4 eV from measured ones on average, and anion vacancies' 0.6 eV; formation energies were 0.5 eV off for Schottky and Frenkel pairs, nearly all in halides, and a like calculation of neutral oxygen vacancies was 0.8 eV off."}}, "run_times": {"this_property": ["Our DFT code, r²SCAN single point (20 atoms, 24 k-points): 17 s on 4 vCPUs (AMD EPYC).", "Our DFT code, HSE06 single point (20 atoms, 63 k-points): 2.5 min on 32 vCPUs (AMD EPYC).", "Our DFT code, r²SCAN single point with band energies (20 atoms, 63 k-points, bands at 4 k-points): 33 s on 4 vCPUs (AMD EPYC).", "Our DFT code, r²SCAN DFPT Γ-point phonons, permittivity and Born charges with their ground state (20 atoms, 60 k-points, 220-point k-mesh for the density and further k-points of its own for the field's response): 11 min on 16 vCPUs (AMD EPYC).", "pydefect, finite-size charge corrections, 8 runs: 2 to 3 s each on 4 vCPUs (Intel Xeon), summing to 19 s.", "Its runs, timed or not, include those on the perfect crystal, and any on an element, but not those behind its hull of competing phases."]}}